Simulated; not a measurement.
{"formula": "LiSrN", "space_group": "P4_2/mmc", "property": "lattice thermal conductivity", "of": {"temperature_K": 300}, "method": {"name": "the phonons' Boltzmann equation with three-phonon, four-phonon and isotope scattering, and wave-like tunnelling between branches, on forces from r²SCAN", "program": "The DFT code, phono3py 4.13 and FourPhonon 1.3, with our own scripts for the force constants", "known_error": "In our test of r²SCAN near 300 K on 44 crystals that are bonded in three dimensions, it lay typically 13% above single crystals' measured values and 50% above polycrystals', and one in ten was off by a factor of 2."}, "notes": ["The conductivity is a mean over directions, for the perfect lattice as it is at 0 K, whether or not that survives to this temperature.", "The force constants were fitted to the forces in 108 randomly displaced supercells, with Born charges found by perturbation theory with r²SCAN.", "The strongest bonds set the cubic forces' share, which says little of a loosely held atom.", "The carriers' medians are weighted by the heat that each mode carries, and that of the free path needn't be the product of the other two. These medians follow whichever modes still carry the heat, so more scattering can raise them.", "Branches are counted from the lowest at each wavevector.", "The phonons' mesh has 2,025 wavevectors, and a listed mode's share of the heat is that of all its equivalent wavevectors together. The modes nearest Γ also stand for the longer waves that the mesh misses, so their shares, and those of the lowest frequencies, depend on the mesh.", "Tunnelling between branches is in the conductivity, and is left out of the shares of the heat and of the medians.", "The crystal is taken as perfectly ordered, and any mixing of its elements on one kind of site, as in a solid solution, would usually lower the conductivity, and greatly if their masses differ widely.", "Wavevectors q are in the reciprocal axes of the conventional cell."], "values": {"conductivity_W_per_m_K": 12, "conductivity_by_axis_W_per_m_K": {"a": 14, "b": 14, "c": 8.0}, "isotopically_pure_conductivity_W_per_m_K": 12, "conductivity_in_100_nm_grains_W_per_m_K": 8.6, "conductivity_by_axis_within_one_100_nm_grain_W_per_m_K": {"a": 10, "b": 10, "c": 5.3}, "frequency_below_which_heat_is_carried_in_100_nm_grains_cm-1": {"50%": 98, "90%": 308}, "percent_of_heat_by_the_lowest_three_branches_in_100_nm_grains": 59, "lattice_thermal_diffusivity_mm2_per_s": 6.3, "isochoric_heat_capacity_MJ_per_m3_K": 1.91, "heat_carriers": {"median_free_path_nm": 35, "median_speed_km_per_s": 2.8, "median_lifetime_ps": 14, "percent_of_heat_capacity_that_carries_half_the_heat": 4.6}, "frequency_below_which_heat_is_carried_cm-1": {"50%": 83, "90%": 276}, "percent_of_heat_by_frequency_cm-1": {"0 to 50": 22, "50 to 100": 41, "100 to 150": 13, "150 to 200": 3, "200 to 250": 8, "250 to 300": 5, "300 to 350": 4, "over 350": 4}, "percent_of_heat_by_branch": {"1": 26, "2": 24, "3": 19, "4": 3, "5": 3, "6": 2, "7 to 18": 23}, "modes_that_carry_the_most_heat": [{"branch": 3, "at": "q = (1/15, 0, 0)", "equivalent_wavevectors": 4, "frequency_cm-1": 33, "speed_km_per_s": 5.7, "lifetime_ps": 56, "percent_of_heat": 2.2}, {"branch": 3, "at": "q = (1/15, 0, 1/9)", "equivalent_wavevectors": 8, "frequency_cm-1": 42, "speed_km_per_s": 5.2, "lifetime_ps": 26, "percent_of_heat": 1.4}, {"branch": 2, "at": "q = (1/15, 0, 1/9)", "equivalent_wavevectors": 8, "frequency_cm-1": 27, "speed_km_per_s": 3.4, "lifetime_ps": 60, "percent_of_heat": 1.4}, {"branch": 3, "at": "q = (1/15, 1/15, 0)", "equivalent_wavevectors": 4, "frequency_cm-1": 41, "speed_km_per_s": 5.0, "lifetime_ps": 52, "percent_of_heat": 1.3}, {"branch": 3, "at": "q = (2/15, 1/15, 1/9)", "equivalent_wavevectors": 16, "frequency_cm-1": 70, "speed_km_per_s": 4.6, "lifetime_ps": 19, "percent_of_heat": 1.3}, {"branch": 1, "at": "q = (1/15, 1/15, 1/9)", "equivalent_wavevectors": 8, "frequency_cm-1": 30, "speed_km_per_s": 3.1, "lifetime_ps": 59, "percent_of_heat": 1.0}, {"branch": 3, "at": "q = (1/15, 1/15, 1/9)", "equivalent_wavevectors": 8, "frequency_cm-1": 48, "speed_km_per_s": 4.8, "lifetime_ps": 24, "percent_of_heat": 1.0}, {"branch": 1, "at": "q = (1/15, 0, 0)", "equivalent_wavevectors": 4, "frequency_cm-1": 14, "speed_km_per_s": 2.4, "lifetime_ps": 140, "percent_of_heat": 1.0}], "heat_capacity_weighted_anharmonic_linewidth_percent_of_frequency": 1.8, "cubic_forces_at_classical_thermal_displacements_percent_of_harmonic": 18, "four_phonon_percent_of_heat_carrying_phonons_scattering": 6, "tunnelling_percent_of_conductivity": 3}, "structure": {"cell": {"a": 3.911, "c": 7.059}, "sites": [["Li", "2a", 0, 0, 0], ["Sr", "2f", 0.5, 0.5, 0.25], ["N", "2c", 0, 0.5, 0]], "relaxed_in": "r²SCAN", "starting_structure": "a calculated one from the Materials Project"}, "ground_state": {"method": "r²SCAN", "program": "dft", "energy_above_hull_meV_per_atom": 0, "magnetic_order": "none"}, "notes_on_the_results": {"notes": ["The conductivity would be 7% higher without four-phonon scattering, and 1% lower in the relaxation-time approximation.", "Our own correction for the longest sound waves, which phono3py's mesh samples poorly, gives 5% of the conductivity.", "The grains' walls are taken to scatter every phonon. The conductivity in grains includes 0.31 W/(m K) of tunnelling, which was calculated again with the walls' scattering added to the modes' widths. The values by axis within one grain include tunnelling.", "By the fitted force constants, the lowest optical mode at Γ is 118 cm⁻¹, moving the atoms mostly perpendicular to c, with 100% of its kinetic energy on Sr; and the lowest mode of the waves that double the cell, at Z, is 56 cm⁻¹, moving the atoms mostly perpendicular to c, with 86% of its kinetic energy on Sr. A mode can be low because its atoms are heavy, so these shares needn't show which atom is held most loosely.", "A separate calculation of its harmonic spectrum, by frozen waves, found no imaginary mode at its own wavevectors.", "The remaining notes are on the crystal's structure and ground state.", "At its size, the gap in r²SCAN is typically 20 to 40% too narrow, by our tests, and can be under half the real one."]}, "run_times": {"this_property": ["Drawing of randomly displaced supercells: 1 s on 4 vCPUs (Intel Xeon).", "r²SCAN single point, 104 runs: from 8 s (18 atoms, 12 k-points) to 26 s (30 atoms, 15 k-points) on 4 vCPUs (AMD EPYC), summing to 23 min.", "r²SCAN single point, 8 runs: from 8 s (18 atoms, 60 k-points) to 10 s (30 atoms, 20 k-points) on 16 vCPUs (AMD EPYC), summing to 70 s.", "r²SCAN DFPT permittivity and Born charges with their ground state (6 atoms, 192 k-points, further k-points of its own for the field's response): 32 s on 4 vCPUs (AMD EPYC).", "phono3py and FourPhonon, phonon Boltzmann transport with three-phonon scattering and randomly sampled four-phonon processes, after a fit of force constants to given forces (6 atoms, 2,025 three-phonon q-points): 3.5 min on 16 vCPUs (AMD EPYC).", "Together these used 2.8 vCPU-hours."]}}